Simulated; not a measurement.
{"what": "One Xe atom of 14.3 eV hits bare Pt(111), at 45° from the normal, as an ion from a plasma would", "aimed_at": "point 19 of an evenly scattered sequence, travelling at 160° from the x axis", "series": "Other records change one of the energy, the projectile, the angle, the aim and the surface.", "method": "Born–Oppenheimer dynamics on r²SCAN forces from plane-wave PAW DFT in VASP, at a cutoff of 400 eV, with the PAW files Pt and Xe_GW, the Γ point, Gaussian smearing of 0.2 eV and no dipole correction. Our script moved the atoms by velocity Verlet, with a varying time step. The slab was relaxed in r²SCAN, to forces of 0.02 eV/Å, and starts at rest, with no thermal or zero-point motion. The Xe arrives as a neutral atom with 14.3 eV far from the surface, and stands for an ion that has been neutralised on its way in. The atoms at the slab's back are on weak springs, with friction and a mass of at least 16 daltons, so that they take up the shock as a deep solid would. Atoms over 5.5 Å to the side of the first contact have a weaker friction, which takes up what would have spread sideways, unless the projectile has touched them or they're off their sites. Spin-polarised states are tried as atoms come loose, but only for H and for those with two or more unpaired electrons when free, and not always for fast ones, which can be taken out from 1 Å beyond a bond's length. If a trial's state is lower, and the atom or group that gains the moment is loose, that gets the difference back as motion, having been pulled back by too high a state. Otherwise the difference is lost. Whatever comes clear of the slab is taken out of the cell, and its energy is corrected for the rest of its way by calculating it and the slab apart. The run ends 60 fs after the last atom had 1 eV or was on its way out, or at a limit of time or steps. It goes on for up to 510 fs after the hardest collision while a halogen, or a projectile heavier than He, is driven in and most of the energy is potential, since it may then rebound. If a bond has changed, an atom other than H is over 2 Å from its place, or the slab has gained or lost an atom, it's then relaxed with its back held, which is a sudden quench.", "surface": "The slab was cut from the bulk crystal, with 5 atomic layers. The lowest 2 are held at the bulk's places. For this impact it was repeated sideways, to 2.33 times the area. The cell is Pt₁₄₀, over 187 Å², and 9.0 Å thick. Here only 28 atoms count as its back, and the rest are free.", "known_errors": "This is one trajectory, and no yield or mean. The first collision changes smoothly with the aim and the energy, but what leaves and what damage stays can change wholly with a shift of a few tenths of an Å, as a real surface's vibrations would bring. The surface is undamaged, where one under a plasma is soon disordered. The electrons stay in their ground state, so an ion's neutralisation energy and any heating of the electrons are left out. The usual cells' sizes and frictions were tested with the learned potential NEP89 and a ZBL repulsion, on 780 impacts of Ar at 25 to 75 eV on 13 surfaces, against cells of about 800 to 1,500 atoms, which for the amorphous ones were wider but no deeper. The projectile's fate was the same in 97%, and the energy that it kept differed by a mean 0.4% of the impact's. Where either cell lost an atom off its top, both lost as many in about 70%. The counts of broken bonds differed by 28% of their mean. In r²SCAN this method passed our check against measured scattering and trapping of noble gases on Pt and W, which doesn't test damage or sputtering. For Xe of 4 to 14 eV on Pt(111), the 89 of 96 trajectories that left at the measured angles lost a mean 47% of their energy, against 53% measured at 800 K (Rettner, Barker and Bethune, Phys. Rev. Lett. 67, 2183 (1991), read off a later replot). Their mean error was 11% of the loss, and 34% of its larger changes, of which 94% had the right sign. That met the mark that we had set beforehand. Of He atoms of 8, 15 and 25 eV on W(100), in a narrower cell of 64 atoms with the c(2×2) reconstruction, 0 of 32, 4 of 32, 9 of 32 weren't reflected, which a thin slab and a short run overstate, against 1%, 6%, 20% measured (van Gorkum and Kornelsen, Radiat. Eff. 52, 25 (1980)). That met the mark that we had set beforehand.", "depths": "Depths count down from the host's top, which is the highest atom of its own elements in the slab at rest, outside any loose molecule, and are negative above that. Bonds are judged by distance.", "first_atoms_near_the_line_of_flight_in_r²SCAN": [{"atom": "Pt", "depth_Å": 0.0, "off_the_line_by_Å": 1.59, "bonded_to": "9 Pt", "its_shortest_bond_Å": 2.77, "Bader_charge_e": -0.05}, {"atom": "Pt", "depth_Å": 0.0, "off_the_line_by_Å": 1.69, "bonded_to": "9 Pt", "its_shortest_bond_Å": 2.77, "Bader_charge_e": -0.05}, {"atom": "Pt", "depth_Å": 0.0, "off_the_line_by_Å": 0.89, "bonded_to": "9 Pt", "its_shortest_bond_Å": 2.77, "Bader_charge_e": -0.05}, {"atom": "Pt", "depth_Å": 2.33, "off_the_line_by_Å": 0.5, "bonded_to": "12 Pt", "its_shortest_bond_Å": 2.77, "Bader_charge_e": 0.04}], "outcome_in_r²SCAN": "The Xe is reflected, and keeps 8.24 eV (57.6% of its energy). Nothing else leaves within 328 fs. No bond is left broken or new.", "the_trajectory_in_r²SCAN": {"fs": 328, "steps": 89, "the_projectile's_greatest_depth_Å": -1.58, "its_closest_approaches_Å": {"Pt": 2.09}, "what_came_clear": [{"what": "Xe", "through": "the top", "clear_after_fs": 269, "kinetic_energy_far_away_eV": 8.24, "degrees_from_the_normal": 53, "turned_by_degrees": 82, "cost_of_the_rest_of_its_way_when_taken_out_eV": 0.04}], "greatest_kinetic_energy_of_one_of_the_slab's_atoms_eV": {"Pt": {"in_the_trajectory": 2.39, "from_a_head-on_collision_of_two_free_atoms": 13.75}}, "where_the_energy_is_at_the_end_eV": {"the_motion_of_all_that_left": 8.24, "the_motion_of_all_that_stayed": 2.64, "potential_energy": 1.98, "taken_up_by_friction": 1.42, "lost_by_the_total's_error": 0.01}, "some_steps": {"columns": ["fs", "the projectile's depth, Å", "its kinetic energy, eV", "its nearest atom, Å", "the slab's kinetic energy, eV", "the potential energy, eV"], "rows": [[1.3, -4.23, 14.37, "Pt 4.43", 0.0, -0.07], [16.5, -3.73, 14.41, "Pt 3.90", 0.0, -0.11], [30.6, -3.27, 14.4, "Pt 3.46", 0.0, -0.1], [44.8, -2.81, 14.24, "Pt 3.10", 0.0, 0.06], [59.1, -2.35, 13.65, "Pt 2.65", 0.01, 0.63], [74.0, -1.92, 11.42, "Pt 2.21", 0.15, 2.72], [83.9, -1.71, 8.94, "Pt 2.09", 0.88, 4.5], [91.2, -1.62, 7.97, "Pt 2.15", 1.9, 4.43], [130.7, -1.81, 7.4, "Pt 2.39", 2.91, 3.99], [168.8, -2.53, 8.3, "Pt 2.99", 2.71, 3.24], [224.5, -3.71, 8.36, "Pt 4.02", 1.8, 3.82], [261.6, -4.5, 8.29, "Pt 4.61", 1.9, 3.34], [303.9, null, null, null, 2.42, 2.46]]}}, "the_hardest_collision": {"about": "The step with the greatest force on the projectile, before anything had left. Its potential energy counts from the slab at rest and the projectile far away, and is a single point in each method on r²SCAN's structures. ", "fs": 83.9, "depth_Å": -1.71, "nearest_atom": "Pt", "distance_Å": 2.09, "r²SCAN_force_eV_per_Å": 15.7, "the_projectile's_kinetic_energy_eV": 8.94, "potential_energy_eV": {"r²SCAN": 4.5, "r²SCAN+rVV10": 4.16, "PBEsol": 3.82, "RPBE": 5.39}, "the_methods'_spread": "1.57 eV, which is 11% of the impact's energy"}, "starting_structure": {"about": "36 atoms at and beneath the first contact, relaxed in r²SCAN. All places are in Cartesian Å, with x and y from the aim, and z from the host's top. The line of flight crosses x = y = 0 at z = 2.00.", "cell": [[14.422, 2.776, 0.0], [-9.615, 11.102, 0.0], [0.0, 0.0, 23.0]], "atoms": ["Pt -0.60 -0.86 0.00", "Pt 1.80 -2.25 0.00", "Pt -0.60 1.91 0.00", "Pt 4.20 1.91 0.00", "Pt -3.01 0.53 0.00", "Pt 4.21 -3.64 0.00", "Pt 1.80 -5.03 0.00", "Pt -3.01 3.30 0.00", "Pt 6.61 0.52 0.00", "Pt 1.80 0.53 0.00", "Pt 4.21 -0.86 0.00", "Pt -0.60 -3.64 0.00", "Pt 1.80 3.30 0.00", "Pt -3.01 -2.25 0.00", "Pt -0.60 4.69 0.00", "Pt 1.00 -0.86 -2.33", "Pt 1.00 1.92 -2.33", "Pt -1.40 0.53 -2.33", "Pt 3.41 0.53 -2.33", "Pt -1.40 -2.25 -2.33", "Pt 3.40 -2.25 -2.33", "Pt 1.00 -3.64 -2.33", "Pt -1.40 3.30 -2.33", "Pt 3.41 3.30 -2.33", "Pt -3.80 -0.86 -2.33", "Pt 5.81 -0.86 -2.33", "Pt 1.00 4.69 -2.33", "Pt -1.40 -5.02 -2.33", "Pt -3.81 1.91 -2.33", "Pt 3.41 -5.02 -2.33", "Pt 5.81 1.92 -2.33", "Pt 0.20 0.53 -4.62", "Pt 2.60 -0.86 -4.62", "Pt 0.20 -2.25 -4.62", "Pt 2.60 1.92 -4.62", "Pt -2.20 -0.86 -4.62"]}, "run_times": ["r²SCAN relaxation in VASP (140 atoms): 4,048 s on 32 vCPUs (AMD EPYC).", "single points of a free atom or molecule in VASP, in several spin states (r²SCAN) (1 atoms): 139 s on 16 vCPUs (AMD EPYC).", "a leg of a r²SCAN trajectory in VASP (141 atoms): 8,973 s on 32 vCPUs (AMD EPYC).", "single points in VASP (r²SCAN, r²SCAN+rVV10, PBEsol, RPBE), 2 runs (140 to 141 atoms): 919 to 1,139 s each on 32 vCPUs (AMD EPYC, Intel Xeon).", "single points of a free atom or molecule in VASP, in several spin states (r²SCAN, r²SCAN+rVV10, PBEsol, RPBE) (1 atoms): 111 s on 16 vCPUs (AMD EPYC).", "r²SCAN single point in VASP, with Bader's charges by critic2 (140 atoms): 1,088 s on 32 vCPUs (Intel Xeon)."]}